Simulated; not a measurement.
{"formula": "ScCo8", "space_group": "I4/mmm", "property": "electric field gradients and quadrupole couplings", "method": {"name": "r²SCAN", "program": "dft", "known_error": "In our tests on 74 crystals, none a known magnet or with a U, 83 quadrupole couplings lay typically 10% from the measured ones, but small ones can be far off, and in four salts with nearly degenerate d orbitals Fe's Mössbauer splittings were mostly 1.6 to 3 times too large."}, "notes": ["The gradients are for atoms at rest. Vzz is the tensor's principal value of largest size. A coupling is the size of eQVzz/h, for the isotope's tabulated quadrupole moment Q (Stone, IAEA, INDC(NDS)-0833, 2021). A site's number counts its element's sites in the structure's order.", "The gradients are those of the magnetic state, whose order, uneven filling of the orbitals or slight distortion can give a site a gradient or an asymmetry that the structure's symmetry forbids. Where it makes a site's atoms differ, the largest is given. An NQR line leaves out the hyperfine field of that order, which would split it.", "The remaining notes are on the crystal's structure and ground state.", "r²SCAN puts the magnetic metals Cr, Fe and Co too low in energy beside many of their compounds, so one that has been made can seem unstable, most of all where that element is among its competing phases.", "r²SCAN can give a metal moments that are too large, or that the real one lacks, and can choose the wrong order."], "caution": "Some of these results are doubtful; see the notes after them.", "values": {"sites": {"Sc": {"Vzz_1e21_V_per_m2": -0.57, "asymmetry": 0.0, "Vzz_axis": "along c", "isotope": "45Sc", "quadrupole_coupling_size_MHz": 3.02, "highest_NQR_line_MHz": 0.648}, "Co1": {"Vzz_1e21_V_per_m2": -0.23, "asymmetry": 0.45, "isotope": "59Co", "quadrupole_coupling_size_MHz": 2.3, "highest_NQR_line_MHz": 0.482}, "Co2": {"Vzz_1e21_V_per_m2": -1.53, "asymmetry": 0.95, "isotope": "59Co", "quadrupole_coupling_size_MHz": 15.5, "highest_NQR_line_MHz": 3.0}}}, "structure": {"cell": {"a": 7.657, "c": 3.606}, "sites": [["Sc", "2a", 0, 0, 0], ["Co", "8h", 0.3206, 0.3206, 0], ["Co", "8i", 0.3453, 0, 0]], "relaxed_in": "r²SCAN", "starting_structure": "a calculated one from the Alexandria database"}, "ground_state": {"method": "r²SCAN", "program": "dft", "energy_above_hull_meV_per_atom": 86, "magnetic_order": "ferromagnetic"}, "notes_on_the_results": {"notes": ["At Co1 and Co2, a coarser mesh of k-points may change the gradient by up to a quarter, or by 0.04 × 10²¹ V/m² where it is small.", "Where the asymmetry is near 1, Vzz's sign and axis say little."]}, "run_times": {"this_property": ["r²SCAN single point with electric field gradients, 2 runs (9 atoms, spin-polarised): 52 s (3,993 k-points) and 87 s (2,187 k-points) on 16 vCPUs."]}}